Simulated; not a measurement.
{"formula": "PdPt3Au", "space_group": "C2/m", "property": "optical response and colour of a metal", "method": {"name": "r²SCAN", "program": "dft", "known_error": "In our tests on 21 metals, its reflectance near 633 nm missed the measured one by 4 percentage points in the median, but by 19 to 28 in copper, TiN and AuAl₂, and in an earlier test by 38 in VN."}, "notes": ["The spectrum is that of independent particles, without local fields or spin–orbit coupling. The free electrons' damping isn't calculated, but taken as 0.1 eV. The transitions between bands are smeared by 0.1 eV, and their lifetimes, which would smooth peaks and dips, are left out.", "A reflectance is a flat surface's at normal incidence, and the colour is that of its mirror reflection in daylight. They and ε are means over polarisations. The film is free-standing and has that mean ε, and the sunlight is AM1.5G. The sphere is far smaller than the wavelength, and a value for a range is a mean over photon energy.", "r²SCAN puts the filled d bands of Au too high, so any transitions from them begin too low, in a true metal by some tenths of an eV.", "The lowest plasmon is taken as the first energy at which ε₁ rises through zero with an ε₂ under 2, or under 5 if that zero is sharp."], "structure": {"cell": {"a": 12.674, "b": 4.762, "c": 5.527, "beta": 108.85}, "sites": [["Pd", "4i", 0.0998, 0, 0.4558], ["Pt", "4i", 0.1004, 0, 0.9577], ["Pt", "4i", 0.2954, 0, 0.3459], ["Pt", "4i", 0.2964, 0, 0.846], ["Au", "4i", 0.4999, 0, 0.2515]], "relaxed_in": "r²SCAN", "starting_structure": "a calculated one from the Alexandria database"}, "values": {"unscreened_plasma_energy_of_free_electrons_eV": 5.23, "least_unscreened_plasma_energy_over_polarisations_eV": 3.59, "polarisation_of_plasmon_and_onset": "in the direction in which the crystal conducts best", "lowest_plasmon_eV": null, "interband_onset_eV": null, "reflectance_percent": {"450 nm": 68, "550 nm": 75, "633 nm": 79, "650 nm": 80}, "permittivity_at_633_nm": {"ε1": -22, "ε2": 16}, "interband_ε2": {"0.5 eV": 223, "0.75 eV": 122, "1 eV": 59, "1.25 eV": 37, "1.5 eV": 26, "2 eV": 16, "3 eV": 9.2, "5 eV": 5.1}, "plasmonic_quality_−ε1/ε2_at_633_nm": 1.3, "colour_CIELAB": {"L*": 89, "a*": 1, "b*": 6, "C*": 6}, "sunlight_absorbed_by_an_opaque_piece_percent": 20, "daylight_through_a_10_nm_film_percent": 23, "width_of_hyperbolic_range_eV": 0.0, "absorption_of_a_small_sphere_in_water_um2_per_um3": {"400 to 700 nm": 15, "700 to 1350 nm": 1.8}, "mean_interband_ε2_from_800_to_2500_nm": 82}, "ground_state": {"method": "r²SCAN", "program": "dft", "energy_above_hull_meV_per_atom": 79, "magnetic_order": "none"}, "notes_on_the_results": {"notes": ["The free electrons' plasma energy is 5.23 eV (6.4 along c, 5.3 perpendicular to the bc plane and 3.6 along b). The plasmon is given for light polarised in the direction in which the crystal conducts best. That polarisation's ε₁ first rises through zero at 6.93 eV, but with an ε₂ of 4.0 that is too damped to count as a plasmon. With such a loss a zero counts only if its width is under a fifth of its energy, and this one's width is more than that energy. That polarisation has no plasmon up to 24 eV.", "For light polarised in the direction in which the crystal conducts best, the ε₂ of the transitions between bands is already over 1 at 0.3 eV, the lowest energy that is looked at, so no onset is given.", "At 633 nm, depending on the polarisation, the reflectance runs from 78 to 81%, a contrast of 3 points.", "The absorption of a small sphere of it in water has no strong, clear peak between 0.5 and 5 eV, but rises to 91 μm² per μm³ by 5 eV. The sphere's plasmon needs ε₁ near −3.5 and a small ε₂.", "From 0.3 eV, the lowest energy that is looked at, to 0.57 eV, ε₁ is negative for one polarisation and positive for another, and that is the widest of several such stretches. But to count as hyperbolic it has to be larger in size than ε₂ in both, and no such range is 0.05 eV wide. Within that stretch it comes nearest at 0.40 eV, where ε is −360 + 292i at 19° from c and 78 + 269i along b."]}, "run_times": {"this_property": ["r²SCAN single point with independent-particle optics (10 atoms, 420 k-points, 210-point k-mesh for the optics, 181 bands, k·p interpolation between the k-points): 58 s on 16 vCPUs (AMD EPYC)."]}}